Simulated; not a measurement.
{"formula": "Rb4ThMo4O16", "space_group": "C2/c", "property": "point defect", "of": {"defect": "Nb on Th's site"}, "method": {"name": "HSE06 supercell at one k-point, with the atoms held where r²SCAN left them after a search in PBEsol, and corrected for its size", "program": "VASP 6.6.1, with our DFT code for the band gap and the permittivities, and pydefect 0.10.1 for the correction"}, "notes": ["Charges from +1 to −3 were calculated, in a supercell of 100 atoms whose images lie 12.8 Å apart. There, at one mean-value k-point, away from Γ, VASP relaxed 21 defect structures with PBEsol, and then, with r²SCAN, the best at each charge that the defect held. A relaxation stops, often at its first step in the second functional, once it is predicted to gain under 4 meV more in the first or 8 meV in the second, and that gain is counted. One that runs out of steps may have up to 50 meV left. The size correction (after Kumagai and Oba) uses a static permittivity of 7.3 to 10.3 by axis.", "Where Nb has a partly filled d or f shell, its levels are less sure, since its structures and spins come from semilocal functionals, and a hybrid too can misplace such a shell.", "Each charge's spin was chosen at a k-point that splits degenerate levels, and in PBEsol unless another came close there, so a higher one may be the true one. Only the nearest neighbours are listed, so longer bonds may be left out.", "The remaining notes are on the crystal's structure and ground state.", "In a wide-gap oxide of Ti, V, Nb, Ta, Mo or W, the gap in r²SCAN is typically 0 to 15% below the measured edge of absorption, by our tests."], "caution": "Some of these results are doubtful; see the notes after them.", "structure": {"cell": {"a": 26.921, "b": 6.39, "c": 11.408, "beta": 114.05}, "sites": [["Rb", "8f", 0.1106, 0.2483, 0.2058], ["Rb", "8f", 0.2253, 0.2523, 0.6494], ["Th", "4e", 0, 0.7475, 0.25], ["Mo", "8f", 0.0509, 0.2453, 0.474], ["Mo", "8f", 0.1637, 0.2176, 0.9182], ["O", "8f", 0.0027, 0.0535, 0.381], ["O", "8f", 0.0318, 0.362, 0.5919], ["O", "8f", 0.0554, 0.4408, 0.3678], ["O", "8f", 0.0911, 0.1583, 0.8393], ["O", "8f", 0.114, 0.1328, 0.5546], ["O", "8f", 0.1806, 0.4221, 0.8389], ["O", "8f", 0.1834, 0.2852, 0.0804], ["O", "8f", 0.1976, 0.01, 0.4051]], "relaxed_in": "r²SCAN", "starting_structure": "a measured one from the Crystallography Open Database"}, "values": {"host_band_gap_eV": 5.15, "stable_charges": [1, 0, -1], "transition_levels": [{"charges": "+1/0", "above_valence_band_eV": 3.51, "below_conduction_band_eV": 1.63}, {"charges": "0/-1", "above_valence_band_eV": 4.37, "below_conduction_band_eV": 0.78}]}, "ground_state": {"method": "r²SCAN", "program": "our DFT code", "energy_above_hull_meV_per_atom": 0, "magnetic_order": "none"}, "notes_on_the_results": {"notes": ["VASP then ran HSE06 on four of the defect's structures and on the perfect cell, with the atoms held. Those are the states that were stable in r²SCAN or might become so, with any other spin that lay lowest in PBEsol but that neither of the two could hold, and the hybrid hasn't tested any other charge. The valence-band top is the perfect cell's highest level, moved by r²SCAN's step from its k-point to the true top, and the gap of 5.1 eV is HSE06's by our DFT code. These values leave out spin–orbit coupling, which hardly changes the ground state's gap.", "As the Fermi level rises through the gap, the defect's charge goes from +1 to 0, then −1. (+1/0) lies 3.51 eV above the valence-band top and 1.63 eV below the conduction-band bottom. (0/−1) lies 4.37 eV above the valence-band top and 0.78 eV below the conduction-band bottom.", "Counting from the valence-band top, the study from r²SCAN's energies, in the same gap, has (+1/0) at 3.55 eV; (0/−1) at 4.26 eV; (−1/−2) at 5.11 eV.", "At a charge of +1, it has 7 O at 1.94 to 2.19 Å, where Th had 8 O at 2.32 to 2.50 Å (of which 1 O is now 3.66 Å away), and lies 0.3 Å off the site, and 3 O atoms have moved 0.8 to 1.0 Å off their sites. At a charge of 0, with one unpaired electron and 77% of the atoms' spin on one Nb, it has 7 O at 2.03 to 2.21 Å, where Th had 8 O at 2.32 to 2.50 Å (of which 1 O is now 3.65 Å away), and lies 0.3 Å off the site, and 2 O atoms have moved 0.8 to 1.0 Å off their sites. At a charge of −1, with two unpaired electrons and 72% of the atoms' spin on one Nb, it has 7 O at 2.14 to 2.24 Å, where Th had 8 O at 2.32 to 2.50 Å (of which 1 O is now 3.67 Å away), and lies 0.3 Å off the site, and 2 O atoms have moved 0.8 to 1.0 Å off their sites.", "At a charge of −2, HSE06 leaves a force of 1.2 eV/Å, net of any in the perfect cell, on an atom of a localised state that misses being stable by 0.18 eV, so that state might gain up to some tenths of an eV by relaxing.", "In the study in r²SCAN, the last electron at a charge of −1 is bound hardly more deeply, if at all, than one that traps itself in the perfect crystal, which gains 1.05 eV with its self-interaction avoided. So it may belong or pass to the host, and that charge may not be stable. In such a compound of Mo, HSE06's gap may be too wide as well as too narrow, and the levels' depths err with it."], "on_the_method": {"known_error": "Twenty donors' levels were 0.13 eV from measured ones on average, but the eight deeper than 0.1 eV were 0.3 off and the worst 1.2."}}, "run_times": {"this_property": ["Our DFT code, r²SCAN single point (50 atoms, 15 k-points): 12 s on 16 vCPUs (AMD EPYC).", "Our DFT code, HSE06 single point with band energies (50 atoms, 9 k-points, bands at 4 k-points): 6.1 min on 32 vCPUs (AMD EPYC).", "Our DFT code, r²SCAN single point with band energies (50 atoms, 36 k-points, bands at 4 k-points): 22 s on 16 vCPUs (AMD EPYC).", "Our DFT code, r²SCAN DFPT Γ-point phonons, permittivity and Born charges with their ground state (50 atoms, 15 k-points, further k-points of its own for the field's response): 4.4 min on 16 vCPUs (AMD EPYC).", "pydefect, finite-size charge corrections, 26 runs: 2 to 4 s each on 4 vCPUs, summing to 71 s.", "Its runs, timed or not, include those on the perfect crystal, and the semilocal search for the defect's structures."]}}